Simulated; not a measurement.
{"material": "amorphous SiO₂/largely crystalline HfO₂ with an oxide layer of 75% Sr and 25% Y", "family": "dipole layers between amorphous silica and largely crystalline hafnia", "design": {"dopant": "Y", "codopant": "Sr", "share": 75}, "added_cations_1e14_per_cm2": {"Sr": 5.44, "Y": 1.81}, "method": "Learned potentials made this structure. NEP89 quenched the two films, and PET-MAD relaxed them, and then, with every mass set to 25 u, melted the middle of the stack at 5000 K, held it at 3200 K for 4.5 ps, cooled it to 1400 K in 9 ps and then to 100 K, and relaxed it. r²SCAN at 500 eV (PAW, Γ point, dipole correction) then relaxed it for up to 12 steps, towards 0.12 eV/Å. Atoms tagged 0 stayed where the potentials put them, and those tagged 2 moved as one body. The undoped stacks' and crystalline oxides' values were calculated beforehand in the DFT code, with the same PAW files. A threshold shift is the vacuum step of a blank, which is the same stack with a layer of HfO₂, less this stack's.", "check_against_measurements": "This method missed its check: for six elements, differences between mean shifts were 0.32 V off, where 0.25 was allowed and predicting no change gives 0.44. That supports a large change's direction, and not its size. The other quantities are unchecked. Measured with Sr alone, in other stacks: the most negative of five caps of unknown dose (Kirsch et al., Applied Physics Letters, 2008), whose shifts were 0.25 to 0.6 V in size (Sivasubramani et al., VLSI Symposium 2007). Measured with Y alone, in other stacks: −0.14 V for 0.1 nm of its oxide, and −0.22 V for 0.7 nm (Zheng et al., IEEE Transactions on Electron Devices, 2022).", "limits": "There is no silicon channel, gate metal or fixed charge, and the layer was put at the interface by hand. The potentials have no explicit long-range electrostatics. PET-MAD's energies favour large dipoles more than r²SCAN's do, so it probably exaggerates differences between layers. The slab's free faces can set its gap. The melt's height is fixed by an assumed volume for each oxide, which the added thickness mostly repeats.", "note": "This is one small glass. Its step scatters from glass to glass by 0.6 to 1.2 V, depending on the layer, so only the mean of many is a prediction. A state's shares are as the DFT code divides it among the atoms, and another division would give other shares.", "zero_of_the_shifts": "The blank only adds HfO₂ to HfO₂, which should shift nothing, yet its vacuum step lies 0.26 ± 0.05 V from that of the stack with no layer, for an unknown cause. So the zero of these shifts is unsure by about that much, and those from the blank were mostly more negative than the measured ones.", "threshold_shift_of_all_cells_V": {"mean": -1.021, "standard_error": 0.069, "cells": 126, "mean_from_the_stack_with_no_layer": -0.76}, "r2SCAN": {"vacuum_step_hafnia_less_silica_eV": -0.244, "slab_gap_eV": 3.913, "highest_filled_state_shares": {"O": 0.94, "Si": 0.01, "Hf": 0.02, "Sr": 0.02, "Y": 0.0}, "lowest_empty_state_shares": {"O": 0.63, "Si": 0.12, "Hf": 0.05, "Sr": 0.16, "Y": 0.04}, "threshold_shift_V": -1.3, "largest_force_left_eV_per_angstrom": 0.092, "dopants": {"Sr": {"effective_coordination_number": 4.98, "oxygen_bond_angstrom": 2.498, "share_of_its_oxygens_on_Si": 0.59, "share_of_its_oxygens_on_Hf": 0.36}, "Y": {"effective_coordination_number": 4.1, "oxygen_bond_angstrom": 2.191, "share_of_its_oxygens_on_Si": 0.43, "share_of_its_oxygens_on_Hf": 0.29}}, "Si_O_Si_bridges": 43, "oxygens_on_one_Si": 10, "O_O_bonds": 0}, "structure_from_the_learned_potentials": {"cell_angstrom": [10.5, 10.5, 29.0], "elements": "O Si Si Si O O O Si O O O O O O O Si O O Si Si O O Si O O Si O O Si O Si O Si O Si O O O Si O O O O O Si Si O O O Si O O O O Si O O Si O O O O O Si O Si O Si Si Si O O O O O Hf O Hf O O Hf Hf Hf Hf Hf O O O Hf O O O O Hf O Hf O O O O O O O O O O O O O Hf O Hf Hf O Hf Hf O O O O Hf Hf O O O Hf O O Hf O Hf Hf Hf O O O Hf O O O O Hf O O Sr Sr Y O O O O O Sr O O Sr O Sr O Y Sr", "tags": "11101010011010101100010010001110100001111110111101101010100001010011101011112111111121212122222122121222122212212221111121112221112222112212212111111111111111111", "positions_angstrom": [[3.171, 0.194, 18.158], [6.701, 9.149, 10.464], [2.796, 6.538, 13.416], [6.634, 8.382, 7.375], [6.101, 1.732, 13.118], [3.826, 2.789, 8.69], [8.115, 8.54, 11.003], [9.465, 2.589, 8.142], [0.504, 2.255, 7.679], [9.475, 6.415, 12.657], [1.721, 6.151, 9.449], [0.215, 10.23, 7.636], [5.566, 8.285, 11.302], [9.564, 5.928, 5.955], [6.38, 0.179, 10.926], [0.152, 10.073, 6.001], [0.452, 2.063, 12.098], [7.067, 5.782, 11.137], [8.408, 1.641, 5.706], [4.251, 2.934, 7.15], [5.741, 6.997, 7.377], [4.591, 10.155, 12.855], [5.97, 5.375, 7.297], [7.142, 5.053, 6.234], [8.645, 4.048, 12.265], [5.689, 0.572, 5.968], [8.088, 7.968, 6.831], [10.138, 7.206, 8.266], [10.446, 1.4, 10.76], [9.56, 6.901, 15.197], [5.883, 5.173, 10.191], [8.391, 1.663, 7.34], [4.022, 2.956, 10.293], [6.766, 9.087, 8.817], [2.854, 0.858, 6.013], [1.548, 0.157, 5.341], [4.211, 0.313, 5.298], [1.246, 0.942, 9.852], [0.206, 6.768, 9.678], [6.778, 5.518, 18.145], [5.385, 3.757, 10.832], [9.908, 8.828, 13.069], [2.813, 4.014, 10.688], [4.683, 4.481, 6.851], [10.196, 7.38, 13.817], [5.134, 8.605, 12.869], [4.459, 5.999, 10.035], [9.476, 2.287, 9.748], [3.076, 2.492, 6.088], [9.437, 10.017, 16.42], [9.722, 5.614, 10.307], [6.43, 4.784, 8.733], [0.203, 8.075, 10.647], [9.149, 4.119, 7.746], [8.676, 5.461, 11.572], [2.651, 0.53, 7.624], [3.86, 7.759, 13.434], [9.586, 7.378, 6.732], [9.504, 0.503, 5.307], [8.792, 3.213, 5.307], [6.974, 1.133, 5.117], [4.143, 1.614, 11.158], [6.045, 9.573, 6.462], [5.348, 0.862, 12.022], [5.433, 1.809, 7.004], [8.686, 4.574, 6.252], [9.656, 0.036, 11.116], [9.608, 8.977, 11.462], [2.91, 5.651, 10.434], [1.196, 0.878, 8.257], [7.453, 5.147, 15.18], [10.424, 8.464, 5.835], [8.416, 2.663, 20.182], [3.085, 2.772, 18.263], [1.355, 2.69, 20.18], [8.399, 6.665, 18.758], [10.142, 1.296, 22.068], [3.163, 4.109, 19.752], [4.823, 7.949, 20.068], [10.082, 5.379, 18.034], [4.908, 1.452, 18.31], [10.152, 3.969, 19.747], [10.121, 9.311, 19.765], [6.598, 9.382, 19.71], [6.642, 5.075, 23.456], [8.438, 5.188, 20.088], [4.893, 9.027, 23.821], [4.902, 2.716, 20.15], [4.893, 7.659, 22.35], [1.349, 5.213, 20.004], [3.138, 3.824, 21.87], [6.642, 6.542, 22.062], [10.145, 3.824, 21.874], [10.141, 5.073, 23.459], [3.14, 1.295, 22.065], [8.328, 1.433, 18.464], [4.889, 3.778, 23.821], [1.394, 9.023, 23.822], [8.383, 10.481, 19.931], [10.141, 6.543, 22.066], [4.896, 10.475, 19.92], [1.394, 3.777, 23.833], [1.391, 0.966, 23.883], [8.392, 0.97, 23.882], [4.748, 1.587, 16.331], [8.388, 6.221, 23.88], [6.649, 3.822, 21.873], [4.893, 0.968, 23.875], [0.246, 9.67, 15.566], [4.892, 2.409, 22.349], [6.649, 9.072, 21.867], [1.436, 1.461, 18.32], [1.391, 7.658, 22.348], [1.391, 6.22, 23.88], [8.392, 7.66, 22.348], [1.376, 6.672, 18.639], [8.174, 9.046, 16.229], [10.146, 7.843, 18.351], [10.099, 2.624, 18.203], [1.403, 7.917, 20.248], [10.142, 10.32, 23.454], [3.146, 9.358, 19.724], [9.955, 10.455, 17.969], [6.775, 7.943, 18.305], [3.144, 6.544, 22.066], [6.644, 10.324, 23.452], [10.144, 9.073, 21.866], [6.627, 0.224, 18.072], [6.62, 4.085, 19.711], [8.406, 7.96, 20.285], [1.391, 2.411, 22.357], [8.394, 2.413, 22.355], [3.141, 10.32, 23.452], [8.397, 3.778, 23.832], [1.612, 1.45, 16.351], [4.89, 5.209, 19.822], [3.141, 5.072, 23.457], [6.645, 1.294, 22.063], [1.306, 10.443, 19.797], [4.894, 6.22, 23.883], [8.395, 9.027, 23.823], [4.889, 6.724, 18.302], [3.141, 9.072, 21.865], [2.897, 8.044, 18.144], [2.641, 9.623, 16.069], [2.937, 3.529, 15.948], [9.444, 4.791, 15.91], [3.24, 5.15, 14.036], [3.032, 5.48, 18.068], [8.751, 1.048, 16.125], [4.99, 7.17, 16.405], [2.455, 6.296, 11.823], [0.772, 4.296, 12.587], [1.324, 7.096, 13.921], [6.721, 2.736, 18.214], [6.442, 4.036, 13.358], [0.441, 3.794, 14.86], [6.514, 0.354, 15.303], [6.341, 8.493, 13.913], [6.986, 7.263, 15.633], [0.074, 1.408, 14.457]]}, "structure_after_r2SCAN": {"cell_angstrom": [10.5, 10.5, 29.0], "elements": "O Si Si Si O O O Si O O O O O O O Si O O Si Si O O Si O O Si O O Si O Si O Si O Si O O O Si O O O O O Si Si O O O Si O O O O Si O O Si O O O O O Si O Si O Si Si Si O O O O O Hf O Hf O O Hf Hf Hf Hf Hf O O O Hf O O O O Hf O Hf O O O O O O O O O O O O O Hf O Hf Hf O Hf Hf O O O O Hf Hf O O O Hf O O Hf O Hf Hf Hf O O O Hf O O O O Hf O O Sr Sr Y O O O O O Sr O O Sr O Sr O Y Sr", "tags": "11101010011010101100010010001110100001111110111101101010100001010011101011112111111121212122222122121222122212212221111121112221112222112212212111111111111111111", "positions_angstrom": [[2.579, 0.419, 18.083], [6.627, 9.124, 10.452], [2.597, 6.511, 13.334], [6.634, 8.382, 7.375], [5.9, 1.656, 13.124], [3.826, 2.789, 8.69], [8.027, 8.514, 11.001], [9.465, 2.589, 8.142], [0.504, 2.255, 7.679], [9.306, 6.358, 12.659], [1.617, 6.046, 9.386], [0.215, 10.23, 7.636], [5.453, 8.243, 11.194], [9.564, 5.928, 5.955], [6.294, 0.147, 10.922], [0.152, 10.073, 6.001], [0.366, 2.016, 12.098], [6.949, 5.779, 11.128], [8.408, 1.641, 5.706], [4.251, 2.934, 7.15], [5.741, 6.997, 7.377], [4.404, 10.08, 12.74], [5.97, 5.375, 7.297], [7.142, 5.053, 6.234], [8.486, 3.981, 12.202], [5.689, 0.572, 5.968], [8.088, 7.968, 6.831], [10.138, 7.206, 8.266], [10.415, 1.354, 10.743], [9.393, 6.912, 15.201], [5.796, 5.142, 10.173], [8.391, 1.663, 7.34], [3.953, 2.927, 10.292], [6.766, 9.087, 8.817], [2.854, 0.858, 6.013], [1.548, 0.157, 5.341], [4.211, 0.313, 5.298], [1.236, 0.929, 9.85], [0.132, 6.702, 9.682], [6.295, 5.729, 17.917], [5.32, 3.718, 10.811], [9.773, 8.783, 13.039], [2.726, 3.951, 10.678], [4.683, 4.481, 6.851], [10.01, 7.343, 13.807], [4.97, 8.54, 12.751], [4.349, 5.925, 10.002], [9.463, 2.264, 9.736], [3.076, 2.492, 6.088], [8.94, 10.108, 16.343], [9.617, 5.572, 10.305], [6.43, 4.784, 8.733], [0.124, 8.002, 10.655], [9.149, 4.119, 7.746], [8.542, 5.416, 11.559], [2.651, 0.53, 7.624], [3.706, 7.67, 13.253], [9.586, 7.378, 6.732], [9.504, 0.503, 5.307], [8.792, 3.213, 5.307], [6.974, 1.133, 5.117], [4.039, 1.563, 11.11], [6.045, 9.573, 6.462], [5.213, 0.794, 11.986], [5.433, 1.809, 7.004], [8.686, 4.574, 6.252], [9.627, -0.022, 11.049], [9.53, 8.93, 11.438], [2.793, 5.58, 10.396], [1.196, 0.878, 8.257], [7.167, 5.183, 15.084], [10.424, 8.464, 5.835], [7.859, 2.913, 20.002], [2.551, 2.976, 18.125], [0.771, 2.942, 19.999], [7.85, 6.915, 18.633], [9.57, 1.562, 21.922], [2.612, 4.348, 19.59], [4.241, 8.193, 19.962], [9.56, 5.623, 17.957], [4.348, 1.637, 18.202], [9.589, 4.216, 19.602], [9.567, 9.553, 19.642], [6.048, 9.609, 19.59], [6.07, 5.341, 23.31], [7.867, 5.447, 19.952], [4.321, 9.293, 23.675], [4.348, 2.972, 20.0], [4.322, 7.925, 22.204], [0.8, 5.463, 19.882], [2.566, 4.09, 21.724], [6.07, 6.809, 21.916], [9.573, 4.09, 21.727], [9.57, 5.339, 23.313], [2.568, 1.561, 21.919], [7.768, 1.648, 18.305], [4.317, 4.044, 23.675], [0.823, 9.29, 23.676], [7.832, 10.737, 19.788], [9.569, 6.809, 21.92], [4.343, 10.716, 19.785], [0.822, 4.043, 23.687], [0.819, 1.232, 23.737], [7.82, 1.236, 23.736], [4.151, 1.567, 16.203], [7.816, 6.488, 23.734], [6.077, 4.088, 21.727], [4.321, 1.234, 23.729], [-0.233, 9.805, 15.504], [4.32, 2.675, 22.203], [6.077, 9.338, 21.721], [0.867, 1.673, 18.21], [0.819, 7.924, 22.202], [0.819, 6.486, 23.734], [7.821, 7.926, 22.202], [0.823, 6.896, 18.506], [7.746, 9.033, 16.238], [9.603, 8.082, 18.244], [9.508, 2.905, 17.976], [0.865, 8.17, 20.097], [9.57, 10.586, 23.307], [2.58, 9.578, 19.616], [9.437, 10.691, 17.857], [6.157, 8.14, 18.229], [2.572, 6.81, 21.92], [6.072, 10.59, 23.306], [9.572, 9.339, 21.72], [6.085, 0.415, 17.934], [6.076, 4.319, 19.527], [7.838, 8.224, 20.138], [0.819, 2.677, 22.211], [7.822, 2.679, 22.209], [2.569, 10.586, 23.306], [7.825, 4.044, 23.686], [1.071, 1.611, 16.247], [4.359, 5.456, 19.605], [2.569, 5.338, 23.311], [6.074, 1.56, 21.916], [0.737, 10.698, 19.709], [4.322, 6.486, 23.737], [7.823, 9.293, 23.677], [4.292, 6.989, 18.163], [2.569, 9.338, 21.719], [2.405, 8.255, 18.014], [2.181, 9.893, 15.978], [2.502, 3.569, 15.788], [9.117, 4.819, 15.902], [3.01, 5.1, 13.916], [2.458, 5.695, 17.922], [8.191, 1.09, 15.961], [4.504, 7.358, 16.24], [2.25, 6.245, 11.742], [0.622, 4.277, 12.539], [1.152, 7.089, 13.864], [6.143, 2.937, 18.046], [6.278, 3.959, 13.318], [0.103, 3.879, 14.771], [5.988, 0.275, 15.303], [6.148, 8.43, 13.814], [6.542, 7.228, 15.612], [-0.432, 1.506, 14.365]]}, "run_times": ["melt and quench of 2 cells with the learned potential PET-MAD, 64 runs (161 atoms): 2,506 to 7,075 s each on 4 vCPUs (AMD EPYC, Intel Xeon).", "r²SCAN relaxation, 128 runs (161 atoms): 135 to 1,122 s each on 16 vCPUs (AMD EPYC, Intel Xeon).", "HSE06 single point, 4 runs (161 atoms): 545 to 1,214 s each on 16 vCPUs (AMD EPYC, Intel Xeon)."]}